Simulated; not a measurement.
{"formula": "Zr2CoGe", "space_group": "P2_1/m", "property": "magnetic ground state among collinear orders", "method": {"name": "r²SCAN", "program": "dft", "known_error": "On metals of V to Ni other than oxides and halides in our tests, it told rightly whether a magnet has a net moment or is an antiferromagnet in 82 of 96, made strong magnets' net moments 14% too large on average, and gave moments to 13 of 22 that have no magnetic order. Its competing phases and elements may have used any of our builds. Put on one zero, their energies agreed within 0.13 meV per atom in nine of ten, but about one magnetic run in fifty ended in another state."}, "notes": ["The moments are spins alone, and a site's is that within a sphere whose radius is about 0.4 of its atom's shortest bond.", "A label such as Zr1 counts that element's sites, in the structure's order.", "r²SCAN puts the magnetic metals Cr, Fe and Co too low in energy beside many of their compounds, so one that has been made can seem unstable, most of all where that element is among its competing phases.", "Plain r²SCAN's moments in the antiferromagnetic metals that we tested were about right where the measured ones are large, but 1 to 2 μB too high where those are about 2 μB or less. Plain r²SCAN also gives moments, small or large, to many metals that have no magnetic order."], "caution": "Some of these results are doubtful; see the notes after them.", "structure": {"cell": {"a": 5.414, "b": 3.79, "c": 7.466, "beta": 110.82}, "sites": [["Zr", "2e", 0.2064, 0.25, 0.4413], ["Zr", "2e", 0.221, 0.25, 0.9119], ["Co", "2e", 0.659, 0.25, 0.289], ["Ge", "2e", 0.6609, 0.25, 0.7899]], "relaxed_in": "r²SCAN", "starting_structure": "a calculated one from the Alexandria database"}, "values": {"magnetic_order": "antiferromagnetic", "kind_of_order_is_decided_in_this_method": true, "net_moment_μB_per_formula_unit": 0.0, "site_moments_μB": {"Zr1": [0.05, -0.05], "Co": [1.05, -1.05]}, "list_of_orders": [{"order": "the ground state's order (spins opposed in all of the Co–Co pairs at 3.76 Å, half at 4.34 Å, all at 5.42 Å and all at 7.49 Å)", "energy_meV_per_magnetic_atom": -24}, {"order": "spins opposed in all of the Co–Co pairs at 3.76 Å, half at 4.34 Å, all at 5.42 Å and none at 7.49 Å", "energy_meV_per_magnetic_atom": -23}, {"order": "spins opposed in all of the Co–Co pairs at 3.76 Å, half at 4.34 Å, none at 5.42 Å and all at 7.49 Å", "energy_meV_per_magnetic_atom": -19.3}, {"order": "spins opposed in all of the Co–Co pairs at 3.76 Å, half at 4.34 Å, half at 5.42 Å and all at 7.49 Å", "energy_meV_per_magnetic_atom": -19.3}, {"order": "parallel spins (0.3 μB on Co)", "energy_meV_per_magnetic_atom": 0}]}, "ground_state": {"method": "r²SCAN", "program": "dft", "energy_above_hull_meV_per_atom": 63}, "notes_on_the_results": {"notes": ["By their coarse meshes of k-points, the list's energies can be several meV off.", "Spins are opposed in all of the Co–Co pairs at 3.79 Å and in half at 4.34 Å. The spins form (111) layers 1.0 to 1.6 Å apart, two up and two down.", "This is the lowest state found from 15 collinear starts. The list's distances and energies, per Co, are from rougher runs with fewer k-points, on the structure relaxed from parallel spins. With the two compared states relaxed and with the full k-points, this state lies 30 meV per Co below parallel spins. The list leaves out further states, from −15.7 up."]}}